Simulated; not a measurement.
{"material": "amorphous B₄₄H₃₀N₂₆ at 2.040 g/cm³", "family": "covalent amorphous films", "design": {"base": "B", "second": "N", "second_percent": 26, "third": "H", "third_percent": 30, "fourth": null, "fourth_percent": 0, "packing": 77}, "nominal_atomic_percent": {"B": 44.0, "H": 30.0, "N": 26.0}, "method": "One cell of this glass, which learned potentials quenched from the melt and DFT then relaxed. One cell's values scatter about the glass's. Springs hindered gas molecules from forming while it was hot, and where there is Si they also hinder any O from bonding to C or H. The density is an input. So fast a quench leaves far more dangling bonds than a real film has, and the composition may really crystallise or unmix. VASP then calculated the cells in r²SCAN+rVV10 at one k-point, without spin. A cell counts as relaxed if no force is over 0.15 eV/Å. A learned potential proposes how the ions follow a strain or a field, and directions in which it slides are pinned. That can leave one cell's modulus a fifth too high. The moduli are Voigt's averages, an upper bound. Neighbours are counted within 0.4 Å of the sum of their covalent radii but not across four-membered rings, and their means are over the atoms other than hydrogen. The mean bond length averages each kind of bond's median, and leaves out bonds to hydrogen. The formation energy is from the elements' crystals and molecules, whose runs had their own cutoff and k-meshes, with no correction. The electrons' responses are plain r²SCAN's. The spectrum is of independent electrons on a finer mesh, with the empty bands raised by HSE06's shift. The index is at 633 nm, from ε∞ in a finite field, with that spectrum's dispersion. A defect's absorption can pull a cell's index below √ε∞.", "check_against_measurements": {"summary": "Against measurements on deposited films, at their measured densities, this method's mean error, and its root-mean-square error in a change, were: Young's modulus 15% high and 31% (9 cases, and 4 with no value); index 31% high and 76% (10 cases, and 7 with no value); dielectric constant κ 4% low and 23% (13 cases, and 1 with no value). Over amorphous materials of all sorts, they were 1% high and 2% for 50 bond lengths, and 1% high and 13% for 53 coordination numbers. The index did no better than predicting no change. No formation energy or thermal conductivity was compared.", "properties": {"Young's modulus": {"bar": "missed, with an error in a change of 31%, against a bar of 22% and 143% for predicting no change", "least_change_taken_as_resolved": "37%"}, "dielectric constant κ": {"bar": "missed, with an error in a change of 23%, against a bar of 15% and 40% for predicting no change", "least_change_taken_as_resolved": "27%"}, "mean bond length": {"bar": "missed, with an error in a change of 2.7% among films, against a bar of 2% and 22% for predicting no change", "least_change_taken_as_resolved": "4%"}, "mean coordination number": {"bar": "missed, with an error in a change of 13% (15% among films), against a bar of 10% and 69% for predicting no change", "least_change_taken_as_resolved": "17%"}}, "failed": {"refractive index": "an error in a change of 76%, against a bar of 3.5% and 18% for predicting no change"}}, "atoms_in_the_cell": {"B": 57, "H": 38, "N": 33}, "density_g_per_cm3": 2.04, "youngs_modulus_gpa": 157.648, "mean_coordination": 4.078, "mean_bond_length_angstrom": 1.598, "formation_energy_ev_per_atom": -0.468, "pressure_gpa": 7.107, "static_dielectric_constant": 6.915, "refractive_index": 2.22, "bulk_modulus_gpa": 116.945, "shear_modulus_gpa": 61.807, "electronic_dielectric_constant": 4.634, "hse06_gap_between_levels_at_gamma_ev": 1.349, "failures": [], "structure_from_the_learned_potential": {"cubic_cell_side_angstrom": 9.687, "positions_angstrom": {"B": [[7.736, 0.807, 2.409], [0.968, 1.077, 1.416], [6.308, 7.533, 2.098], [3.098, 1.639, 9.415], [7.723, 5.212, 5.836], [6.393, 3.23, 0.011], [4.493, 7.145, 6.115], [1.365, 2.386, 2.454], [3.139, 5.189, 3.432], [0.543, 5.61, 7.476], [5.17, 8.444, 1.123], [5.381, 6.135, 3.92], [8.672, 2.968, 6.405], [6.306, 5.4, 8.808], [8.196, 4.133, 3.468], [1.371, 5.724, 3.044], [7.864, 8.819, 0.138], [7.719, 0.789, 0.624], [2.535, 7.042, 8.189], [6.731, 7.842, 5.346], [7.238, 8.774, 3.03], [3.469, 0.053, 6.361], [8.711, 2.612, 3.874], [1.362, 1.504, 9.495], [1.3, 0.888, 6.983], [8.256, 8.375, 7.287], [3.124, 2.494, 2.39], [6.169, 9.61, 0.199], [6.424, 1.393, 1.543], [6.259, 4.227, 6.453], [6.162, 0.606, 3.023], [4.427, 5.983, 7.381], [0.985, 8.23, 6.741], [5.912, 9.343, 6.83], [9.0, 8.637, 4.919], [6.579, 7.745, 0.439], [2.053, 4.753, 5.517], [3.533, 2.966, 0.758], [9.342, 6.954, 1.663], [2.066, 3.102, 9.539], [9.124, 6.253, 4.152], [8.094, 4.433, 8.239], [2.374, 0.929, 2.396], [5.173, 1.932, 6.145], [3.718, 1.262, 1.322], [0.557, 3.271, 6.623], [5.364, 8.824, 2.775], [2.172, 3.706, 1.546], [5.083, 0.4, 1.629], [1.665, 9.495, 4.627], [0.712, 2.763, 0.91], [4.393, 4.001, 5.035], [8.591, 9.378, 1.579], [2.357, 0.384, 0.706], [2.831, 2.435, 6.004], [7.931, 7.796, 1.54], [0.19, 7.575, 8.969]], "H": [[8.199, 1.632, 9.614], [4.364, 3.787, 0.455], [3.399, 7.122, 5.598], [4.563, 8.466, 3.55], [9.31, 5.533, 9.368], [4.922, 4.07, 8.038], [5.832, 7.229, 8.293], [3.57, 0.316, 3.972], [1.487, 6.628, 0.673], [5.727, 5.519, 2.008], [4.287, 8.546, 7.731], [9.506, 1.675, 8.073], [1.91, 3.795, 8.598], [3.713, 1.392, 8.435], [7.953, 6.187, 6.465], [7.302, 1.818, 5.162], [7.006, 1.406, 7.082], [5.429, 3.205, 1.928], [2.919, 4.968, 8.507], [9.34, 3.27, 0.775], [0.985, 2.042, 4.461], [0.875, 3.599, 4.05], [4.183, 7.931, 0.708], [5.875, 2.49, 8.928], [9.665, 6.763, 5.064], [8.776, 1.111, 5.348], [6.429, 5.267, 5.716], [2.345, 8.924, 0.457], [5.88, 1.238, 3.992], [2.971, 8.112, 8.43], [8.484, 1.633, 2.988], [0.024, 0.083, 8.556], [7.066, 3.405, 1.949], [3.761, 2.745, 3.354], [0.167, 9.684, 1.553], [5.718, 0.268, 8.855], [8.257, 4.516, 2.343], [0.24, 9.304, 3.202]], "N": [[0.577, 7.07, 0.541], [0.54, 0.932, 8.268], [1.114, 7.079, 7.75], [2.033, 5.518, 4.338], [5.966, 6.244, 2.667], [5.592, 7.051, 5.058], [6.299, 2.911, 1.473], [9.332, 8.471, 6.34], [4.515, 8.785, 6.753], [1.498, 2.165, 6.441], [2.602, 0.219, 3.709], [7.722, 8.315, 4.382], [0.129, 6.359, 2.863], [2.366, 5.11, 2.156], [6.923, 8.354, 6.772], [5.488, 3.25, 5.653], [9.26, 5.171, 8.425], [6.271, 6.743, 9.069], [5.428, 4.869, 7.633], [3.293, 5.882, 8.252], [7.698, 3.95, 6.866], [0.337, 9.284, 4.204], [3.101, 3.747, 5.605], [1.054, 4.685, 6.564], [1.956, 9.358, 6.279], [4.459, 4.984, 4.016], [6.112, 1.061, 6.764], [0.588, 2.66, 3.748], [7.179, 4.365, 9.374], [8.304, 2.013, 5.241], [8.708, 8.334, 8.666], [3.817, 1.386, 6.018], [8.246, 5.169, 4.465]]}}, "structure_relaxed_by_dft": {"cubic_cell_side_angstrom": 9.687, "positions_angstrom": {"B": [[7.839, 0.5, 2.504], [1.053, 1.266, 1.479], [6.123, 7.376, 1.999], [3.213, 1.728, 9.464], [7.691, 5.199, 5.798], [6.41, 3.14, 0.013], [4.451, 7.214, 6.063], [1.484, 2.553, 2.495], [3.023, 5.26, 3.529], [0.436, 5.634, 7.51], [5.08, 8.442, 1.066], [5.27, 6.108, 3.92], [8.606, 2.856, 6.493], [6.207, 5.358, 8.716], [8.295, 4.111, 3.534], [1.237, 5.813, 3.06], [7.795, 8.676, 0.123], [7.88, 0.546, 0.742], [2.479, 7.118, 8.2], [6.774, 7.697, 5.294], [7.221, 8.51, 2.955], [3.426, 0.056, 6.392], [8.781, 2.542, 3.975], [1.473, 1.624, 9.54], [1.251, 0.901, 7.026], [8.252, 8.413, 7.225], [3.27, 2.635, 2.435], [6.225, 9.577, 0.199], [6.602, 1.241, 1.596], [6.204, 4.212, 6.39], [6.211, 0.452, 3.073], [4.37, 6.01, 7.314], [0.964, 8.242, 6.742], [5.901, 9.364, 6.761], [9.2, 8.218, 4.859], [6.439, 7.651, 0.338], [1.923, 4.762, 5.586], [3.692, 3.074, 0.804], [9.329, 7.235, 1.644], [2.227, 3.218, 9.546], [8.805, 6.506, 4.01], [8.079, 4.299, 8.189], [2.475, 1.084, 2.447], [5.112, 1.939, 6.174], [3.832, 1.355, 1.382], [0.434, 3.269, 6.635], [5.317, 8.729, 2.758], [2.289, 3.884, 1.586], [5.158, 0.385, 1.64], [1.696, 9.481, 4.601], [0.861, 2.946, 0.926], [4.266, 4.014, 5.118], [8.548, 8.897, 1.738], [2.433, 0.513, 0.779], [2.733, 2.435, 6.071], [7.723, 7.484, 1.397], [0.171, 7.611, 8.914]], "H": [[8.437, 1.393, 0.121], [4.606, 3.82, 0.513], [3.347, 7.201, 5.546], [4.443, 8.433, 3.491], [9.064, 5.624, 9.365], [4.802, 4.066, 7.945], [5.694, 7.195, 8.155], [3.556, 0.62, 4.142], [1.462, 6.703, 0.65], [5.41, 5.374, 2.009], [4.32, 8.595, 7.723], [9.525, 1.667, 8.159], [2.108, 3.86, 8.561], [3.835, 1.449, 8.496], [7.81, 6.223, 6.402], [7.355, 1.582, 5.168], [6.986, 1.441, 7.05], [5.811, 3.138, 2.052], [2.937, 5.096, 8.593], [9.482, 3.44, 0.766], [1.112, 2.052, 4.461], [0.863, 3.624, 4.163], [4.055, 8.035, 0.63], [5.918, 2.34, 8.978], [9.614, 6.851, 4.97], [8.823, 0.961, 5.427], [6.346, 5.241, 5.633], [2.393, 9.055, 0.516], [5.917, 1.119, 4.022], [2.879, 8.204, 8.453], [8.552, 1.444, 3.083], [0.124, 0.136, 8.732], [7.434, 3.219, 1.81], [3.955, 2.858, 3.371], [0.182, 0.567, 1.737], [5.793, 0.314, 8.873], [8.435, 4.425, 2.38], [0.4, 8.906, 3.092]], "N": [[0.582, 7.185, 0.47], [0.616, 0.964, 8.377], [1.08, 7.104, 7.715], [1.869, 5.504, 4.392], [5.703, 6.136, 2.605], [5.557, 7.071, 5.013], [6.57, 2.762, 1.479], [9.336, 8.501, 6.307], [4.502, 8.783, 6.723], [1.393, 2.147, 6.44], [2.636, 0.408, 3.79], [7.854, 7.836, 4.241], [0.058, 6.502, 2.849], [2.362, 5.28, 2.209], [6.943, 8.422, 6.61], [5.392, 3.235, 5.641], [9.127, 5.226, 8.433], [6.137, 6.71, 8.93], [5.328, 4.852, 7.542], [3.289, 5.986, 8.229], [7.656, 3.999, 6.755], [0.501, 8.968, 4.122], [2.99, 3.757, 5.698], [0.93, 4.676, 6.626], [1.939, 9.371, 6.322], [4.312, 5.053, 4.168], [6.072, 1.08, 6.772], [0.661, 2.689, 3.798], [7.053, 4.337, 9.293], [8.335, 1.852, 5.29], [8.65, 8.323, 8.609], [3.751, 1.399, 6.103], [8.23, 5.187, 4.443]]}}, "run_times": ["melt and quenches on learned NEPs in LAMMPS, and an anneal on PET-MAD-S 1.6, 6 runs (124 to 128 atoms): 4,509 to 8,427 s each on 4 vCPUs (AMD EPYC, Intel Xeon).", "r²SCAN+rVV10 relaxation in VASP, 6 runs (124 to 128 atoms): 323 to 902 s each on 16 vCPUs (AMD EPYC, Intel Xeon).", "r²SCAN response to a field in VASP, 4 runs (124 to 128 atoms): 588 to 1,208 s each on 16 vCPUs (AMD EPYC).", "r²SCAN+rVV10 force constants in VASP, 3 runs (126 to 128 atoms): 533 to 1,101 s each on 16 vCPUs (AMD EPYC).", "r²SCAN+rVV10 elastic constants in VASP, 5 runs (124 to 128 atoms): 646 to 1,423 s each on 16 vCPUs (AMD EPYC).", "HSE06 levels in VASP, 4 runs (124 to 128 atoms): 36 to 88 s each on 16 vCPUs (AMD EPYC, Intel Xeon).", "r²SCAN optical spectrum in VASP, 4 runs (124 to 128 atoms): 302 to 369 s each on 16 vCPUs (AMD EPYC, Intel Xeon).", "r²SCAN+rVV10 force constants in VASP, with no result: 423 s on 16 vCPUs (Intel Xeon).", "r²SCAN+rVV10 elastic constants in VASP, with no result: 490 s on 16 vCPUs (AMD EPYC)."]}